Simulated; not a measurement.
{"title": "Sb dissolved in NbAl₃", "series": ["Guests in NbAl₃, on the Al site", "Guests in NbAl₃, on the Nb site", "Sb in intermetallic compounds, on a host atom's site"], "method": "Plane-wave PAW DFT in our DFT code, in a neutral periodic cell of the ideal crystal, of fixed size, at 0 K, with no zero-point energy or spin–orbit coupling. The learned potential PET-OMat-S 1.0 proposed starting structures, and gives none of the values. r²SCAN relaxed them with quicker settings: a 2×2×2 k-mesh, a smearing of 0.2 eV, coarser grids, larger cores for a host's late metals, and plane waves that fade out around 390 eV. r²SCAN's energies are single points at those structures, on a 6×6×5 mesh (interpolated from a coarser one) with that cutoff at 390 eV and a search for lower electronic and magnetic states, and are extrapolated from a smearing of 0.1 eV to none. PBEsol, RPBE and optB86b-vdW gave single points on the coarse mesh, with spin only where r²SCAN has moments and with those structures stretched to each one's own lattice, and take r²SCAN's correction for the mesh.", "definitions": "A solution energy is that of putting one guest atom in the crystal, and is positive where that costs energy. The guest comes from rhombohedral Sb. A removed host atom goes to a reservoir at either of two limits. Each is where the host meets that pure element (body-centred cubic Nb; face-centred cubic Al) or, if that comes first, where the other element's vacancies cost nothing. Each method has its own limits, which are named as in r²SCAN. These are outer bounds, which ignore antisites, the host's other compounds and any that the guest would form. A relaxation volume is by how much the defect would swell the crystal at a fixed shape (which the bulk modulus also assumes), from the cell's pressure. The strain energy is roughly what that swelling would take off the solution energy, and hasn't been taken off. A route's highest saddle includes the making of any vacancy, and so is its activation energy in equilibrium, along its easiest direction. Routes and sites that aren't listed aren't compared, and may be lower.", "known_errors": "These solution energies haven't been checked against measurements. In compounds, activation energies were on average 51% off the measured ones, and 9 of 10 were too high. That misses our mark for the values. In tests, a final mesh 1.6 times as dense moved 9 solution energies by 0.03 eV on average (0.9% of their size, and 0.06 eV at most). Cells of twice the size moved 15 solution energies by 0.05 eV on average (1.4% of their size, and 0.19 eV at most). VASP in our DFT code's place moved 9 solution energies by 0.01 eV on average (0.3% of their size, and 0.03 eV at most).", "host": {"name": "NbAl₃", "structure": "TiAl₃ type", "space_group": "I4/mmm (139)", "r²SCAN lattice constants, Å": [3.835, 3.835, 8.579], "r²SCAN bulk modulus, GPa": 136, "supercell": "108 sites, at least 11.5 Å from their images", "formation energy, eV per atom": {"r²SCAN": -0.48, "PBEsol": -0.42, "RPBE": -0.42, "optB86b-vdW": -0.42}, "r²SCAN mean Bader charges, e": {"Nb": -0.58, "Al": 0.19}, "r²SCAN chemical potentials, in eV from the pure elements'": {"Nb-rich": {"Nb": 0.0, "Al": -0.64}, "Al-rich": {"Nb": -1.93, "Al": 0.0}}}, "sites": {"on the Nb site": {"solution energy, eV": {"against pure Nb": {"r²SCAN": 5.61, "PBEsol": 4.83, "RPBE": 4.85, "optB86b-vdW": 4.89}, "Nb-rich": {"r²SCAN": 5.61, "PBEsol": 4.83, "RPBE": 4.85, "optB86b-vdW": 4.89}, "Al-rich": {"r²SCAN": 3.68, "PBEsol": 3.13, "RPBE": 3.18, "optB86b-vdW": 3.21}}, "agreement": "r²SCAN, PBEsol, RPBE and optB86b-vdW put its value against pure Nb from 4.83 to 5.61 eV, a spread of 14% of r²SCAN's value.", "in r²SCAN": {"guest's nearest atoms' distances, Å": {"Al": [2.73, 2.73, 2.74, 2.74, 2.79, 2.79, 2.8, 2.8, 3.24, 3.25, 3.25, 3.26]}, "guest's Bader charge, e": -1.82, "guest's Bader volume, Å³": 28.8, "guest's moment, μB": 0.0, "relaxation volume, Å³": 15.2, "those distances in the perfect crystal, Å": {"Al": [2.71, 2.71, 2.71, 2.71, 2.88, 2.88, 2.88, 2.88, 2.88, 2.88, 2.88, 2.88]}, "guest's distance from the site, Å": 0.42, "largest move of a host atom, Å": 0.16, "strain energy of the fixed cell, eV": 0.06, "atoms around the guest (x y z from it, Å)": "Al 0.00 -2.03 1.83; Al -2.04 0.01 1.82; Al 2.04 0.02 1.82; Al 0.01 2.05 1.82; Al -1.95 -1.94 -0.45; Al 1.96 -1.94 -0.45; Al -1.94 1.97 -0.45; Al 1.95 1.96 -0.45; Al 0.00 -1.96 -2.59; Al -1.97 0.02 -2.59; Al 1.98 0.02 -2.59; Al 0.01 1.99 -2.59"}}, "on the Al site": {"solution energy, eV": {"against pure Al": {"r²SCAN": 1.26, "PBEsol": 1.04, "RPBE": 1.27, "optB86b-vdW": 1.19}, "Nb-rich": {"r²SCAN": 0.62, "PBEsol": 0.47, "RPBE": 0.72, "optB86b-vdW": 0.63}, "Al-rich": {"r²SCAN": 1.26, "PBEsol": 1.04, "RPBE": 1.27, "optB86b-vdW": 1.19}}, "agreement": "r²SCAN, PBEsol, RPBE and optB86b-vdW put its value against pure Al from 1.04 to 1.27 eV, a spread of 18% of r²SCAN's value.", "in r²SCAN": {"guest's nearest atoms' distances, Å": {"Al": [2.8, 2.8, 2.8, 2.81, 3.02, 3.02, 3.02, 3.02], "Nb": [2.87, 2.87, 2.87, 2.87]}, "guest's Bader charge, e": -1.41, "guest's Bader volume, Å³": 25.8, "guest's moment, μB": 0.0, "relaxation volume, Å³": 6.4, "those distances in the perfect crystal, Å": {"Al": [2.71, 2.71, 2.71, 2.71, 2.88, 2.88, 2.88, 2.88], "Nb": [2.88, 2.88, 2.88, 2.88]}, "guest's distance from the site, Å": 0.0, "largest move of a host atom, Å": 0.16, "strain energy of the fixed cell, eV": 0.01, "atoms around the guest (x y z from it, Å)": "Al 1.98 -1.98 0.00; Al -1.98 1.98 0.00; Al 1.98 1.98 0.00; Al -1.98 -1.98 0.00; Nb 0.00 1.91 2.14; Nb 0.00 -1.91 2.14; Nb 1.91 0.00 -2.14; Nb -1.91 0.00 -2.14; Al 1.96 0.00 2.30; Al -1.96 0.00 2.30; Al 0.00 1.96 -2.30; Al 0.00 -1.96 -2.30", "each Wyckoff site's energy over the lowest, with the quicker settings, eV": [["2b", 0.67], ["4d", 0.0]]}}}, "compared": {"Nb-rich": {"lowest of these sites": {"r²SCAN": "Al site", "PBEsol": "Al site", "RPBE": "Al site", "optB86b-vdW": "Al site"}, "each route's highest saddle over the guest on its lowest site, eV": {"by Al vacancies": {"r²SCAN": 2.18, "PBEsol": 2.02, "RPBE": 1.82, "optB86b-vdW": 1.89}}}, "Al-rich": {"lowest of these sites": {"r²SCAN": "Al site", "PBEsol": "Al site", "RPBE": "Al site", "optB86b-vdW": "Al site"}, "each route's highest saddle over the guest on its lowest site, eV": {"by Al vacancies": {"r²SCAN": 2.83, "PBEsol": 2.59, "RPBE": 2.38, "optB86b-vdW": 2.45}}}}, "run_times": ["r²SCAN relaxation of the perfect supercell, in our DFT code (108 atoms): 38 s on 16 vCPUs (AMD EPYC).", "r²SCAN single points at the full cutoff, on the fine mesh with a search for lower electronic states, and on the coarse mesh, in our DFT code, 3 runs (108 atoms): 27 to 33 s each on one H100.", "single points in PBEsol, RPBE, optB86b-vdW, in our DFT code, 3 runs (108 atoms): 10 to 23 s each on one H100.", "relaxations of a reference crystal or molecule in each functional, in our DFT code, 8 runs (1 to 6 atoms): 5 to 56 s each on 8 vCPUs (AMD EPYC, Intel Xeon).", "a search for single sites' forms with the learned potential PET-OMat-S 1.0, which only proposes structures, 2 runs (108 atoms): 50 to 55 s each on 4 vCPUs (Intel Xeon).", "r²SCAN relaxations of one site, in our DFT code, 2 runs (108 atoms): 92 to 106 s each on 8 vCPUs (AMD EPYC 9755)."]}